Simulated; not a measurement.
{"formula": "Cu2Ag3Au8", "space_group": "P2/m", "property": "plasma frequency and Fermi velocity", "method": {"name": "r²SCAN", "program": "The DFT code and BoltzTraP2 26.3.1", "known_error": "In our tests on 28 metals, its plasma frequencies missed the measured ones by 13% in the median and were mostly too high, most of all in the magnets Fe and FeSn, at 1.7 and 2.6 times the measured."}, "notes": ["BoltzTraP2 interpolated the bands from 5280 irreducible k-points. The sums over the Fermi surface are at 300 K, without spin–orbit coupling. The plasma frequency is Drude's, unscreened. All electrons are taken to have one mean free path λ, which isn't calculated. Correlations that make electrons heavier are left out."], "caution": "The crystal's structure or ground state is in some doubt; see the notes after the results.", "structure": {"cell": {"a": 6.442, "b": 4.13, "c": 8.484, "beta": 102.25}, "sites": [["Cu", "2m", 0.3102, 0, 0.4263], ["Ag", "1a", 0, 0, 0], ["Ag", "2n", 0.2743, 0.5, 0.926], ["Au", "2m", 0.1031, 0, 0.6747], ["Au", "2m", 0.4459, 0, 0.1549], ["Au", "2n", 0.1607, 0.5, 0.2422], ["Au", "2n", 0.3787, 0.5, 0.6175]], "relaxed_in": "r²SCAN", "starting_structure": "a calculated one from the Alexandria database"}, "values": {"plasma_frequency_eV": 6.55, "rms_fermi_velocity_1e5_m_per_s": 10.5, "resistivity_times_mean_free_path_1e-16_ohm_m2": 12.7, "lowest_plasma_frequency_eV": 5.94, "highest_plasma_frequency_eV": 7.09, "resistivity_times_mean_free_path_along_best_axis_1e-16_ohm_m2": 11.3, "resistivity_times_mean_free_path_along_worst_axis_1e-16_ohm_m2": 14.9}, "ground_state": {"method": "r²SCAN", "program": "dft", "energy_above_hull_meV_per_atom": 37, "magnetic_order": "none"}, "notes_on_the_results": {"notes": ["The plasma frequency is 7.09 eV along b, 6.57 at 5° from a and 5.94 at 5° from the normal to the ab plane, with a root mean square of 6.55. On their own k-mesh, these sums have 0.25 states per eV and atom at the Fermi level.", "The resistivity times λ is 11.3 × 10⁻¹⁶ Ω m² along b, 12.5 at 4° from a and 14.9 at 4° from the normal to the ab plane, with a harmonic mean of 12.7.", "The remaining notes are on the crystal's structure and ground state.", "The crystal's relaxation moved far from the starting structure."]}, "run_times": {"this_property": ["r²SCAN single point with band energies, 18 runs (13 atoms, 200 k-points): from 25 s (bands at 95 k-points) to 90 s (bands at 660 k-points) on 16 vCPUs (Intel Xeon), summing to 15 min.", "BoltzTraP2, band interpolation and Boltzmann transport, 4 runs (13 atoms, 6 bands): from 12 s (698 irreducible k-points) to 22 s (1,864 irreducible k-points) on 4 vCPUs (AMD EPYC), summing to 62 s.", "BoltzTraP2, band interpolation and Boltzmann transport (13 atoms, 6 bands, 5,280 irreducible k-points): 74 s on 32 vCPUs (AMD EPYC).", "Together these used 4.8 vCPU-hours."]}}